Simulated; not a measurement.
{"formula": "AgInTe2", "space_group": "P-4m2", "property": "lattice thermal conductivity", "of": {"temperature_K": 300}, "method": {"name": "the phonons' Boltzmann equation with three-phonon, four-phonon and isotope scattering, and wave-like tunnelling between branches, on forces from r²SCAN+rVV10", "program": "The DFT code, phono3py 4.13 and FourPhonon 1.3, with our own scripts for the force constants", "known_error": "In our test of r²SCAN near 300 K on 7 crystals with such strongly damped phonons, it was typically a factor of 1.4 from the measured value, and mostly too low."}, "notes": ["The crystal is taken as perfectly ordered, and any mixing of its elements on one kind of site, as in a solid solution, would usually lower the conductivity, and greatly if their masses differ widely.", "The conductivity is a mean over directions, for the perfect lattice as it is at 0 K, whether or not that survives to this temperature.", "The force constants were fitted to the forces in 128 randomly displaced supercells, without the long-range forces of Born charges, for which the crystal's gap in r²SCAN+rVV10 is too narrow.", "The strongest bonds set the cubic forces' share, which says little of a loosely held atom.", "The carriers' medians are weighted by the heat that each mode carries, and that of the free path needn't be the product of the other two. These medians follow whichever modes still carry the heat, so more scattering can raise them.", "Branches are counted from the lowest at each wavevector.", "The phonons' mesh has 3,757 wavevectors, and a listed mode's share of the heat is that of all its equivalent wavevectors together. The modes nearest Γ also stand for the longer waves that the mesh misses, so their shares, and those of the lowest frequencies, depend on the mesh. The four-phonon rates are sampled at random, so the lifetime and share of a mode that is scattered mostly that way can be far off.", "Tunnelling between branches is in the conductivity, and is left out of the shares of the heat and of the medians.", "The grains' walls are taken to scatter every phonon. The values by axis within one grain have the bulk crystal's tunnelling.", "Wavevectors q are in the reciprocal axes of the conventional cell.", "The values leave out spin–orbit coupling.", "The remaining notes are on the crystal's structure and ground state.", "The ground state's two gaps alone don't show whether spin–orbit coupling has inverted the bands.", "r²SCAN+rVV10 puts Cu's and Ag's filled d levels too high, so such a compound's gap is typically 0.6 to 1.1 eV too narrow, and can close.", "With spin–orbit coupling a gap in r²SCAN+rVV10 is usually too narrow, unless the bands are inverted, so it needn't be nearer the real one than the gap without."], "caution": "Some of these results are doubtful; see the notes after them.", "structure": {"cell": {"a": 4.518, "c": 6.544}, "sites": [["Ag", "1a", 0, 0, 0], ["In", "1c", 0.5, 0.5, 0.5], ["Te", "2g", 0, 0.5, 0.2431]], "relaxed_in": "r²SCAN+rVV10", "starting_structure": "a calculated one from the Alexandria database"}, "values": {"conductivity_W_per_m_K": 1.7, "conductivity_by_axis_W_per_m_K": {"a": 1.9, "b": 1.9, "c": 1.4}, "isotopically_pure_conductivity_W_per_m_K": 1.7, "conductivity_in_100_nm_grains_W_per_m_K": 1.2, "conductivity_by_axis_within_one_100_nm_grain_W_per_m_K": {"a": 1.4, "b": 1.4, "c": 0.9}, "frequency_below_which_heat_is_carried_in_100_nm_grains_cm-1": {"50%": 34, "90%": 81}, "percent_of_heat_by_the_lowest_three_branches_in_100_nm_grains": 61, "lattice_thermal_diffusivity_mm2_per_s": 1.4, "isochoric_heat_capacity_MJ_per_m3_K": 1.21, "heat_carriers": {"median_free_path_nm": 19, "median_speed_km_per_s": 1.4, "median_lifetime_ps": 15, "percent_of_heat_capacity_that_carries_half_the_heat": 1.9}, "frequency_below_which_heat_is_carried_cm-1": {"50%": 24, "90%": 71}, "percent_of_heat_by_frequency_cm-1": {"0 to 10": 16, "10 to 20": 26, "20 to 30": 16, "30 to 40": 16, "40 to 50": 10, "50 to 60": 4, "60 to 70": 3, "70 to 80": 3, "80 to 90": 3, "over 90": 4}, "percent_of_heat_by_branch": {"1": 24, "2": 31, "3": 18, "4": 9, "5": 15, "6": 1, "7 to 12": 2}, "modes_that_carry_the_most_heat": [{"branch": 3, "at": "q = (1/17, 0, 0)", "equivalent_wavevectors": 4, "frequency_cm-1": 15, "speed_km_per_s": 3.2, "lifetime_ps": 75, "percent_of_heat": 3.0}, {"branch": 2, "at": "q = (1/17, 0, 0)", "equivalent_wavevectors": 4, "frequency_cm-1": 7, "speed_km_per_s": 1.7, "lifetime_ps": 250, "percent_of_heat": 2.8}, {"branch": 2, "at": "q = (1/17, 0, 1/13)", "equivalent_wavevectors": 8, "frequency_cm-1": 8, "speed_km_per_s": 1.4, "lifetime_ps": 220, "percent_of_heat": 2.7}, {"branch": 1, "at": "q = (1/17, 0, 1/13)", "equivalent_wavevectors": 8, "frequency_cm-1": 7, "speed_km_per_s": 1.2, "lifetime_ps": 220, "percent_of_heat": 2.1}, {"branch": 1, "at": "q = (1/17, 1/17, 1/13)", "equivalent_wavevectors": 8, "frequency_cm-1": 9, "speed_km_per_s": 1.4, "lifetime_ps": 180, "percent_of_heat": 2.1}, {"branch": 1, "at": "q = (1/17, 0, 0)", "equivalent_wavevectors": 4, "frequency_cm-1": 5, "speed_km_per_s": 1.1, "lifetime_ps": 420, "percent_of_heat": 1.8}, {"branch": 2, "at": "q = (0, 0, 1/13)", "equivalent_wavevectors": 2, "frequency_cm-1": 7, "speed_km_per_s": 1.6, "lifetime_ps": 350, "percent_of_heat": 1.6}, {"branch": 1, "at": "q = (0, 0, 1/13)", "equivalent_wavevectors": 2, "frequency_cm-1": 7, "speed_km_per_s": 1.6, "lifetime_ps": 350, "percent_of_heat": 1.6}], "heat_capacity_weighted_anharmonic_linewidth_percent_of_frequency": 4.3, "cubic_forces_at_classical_thermal_displacements_percent_of_harmonic": 23, "four_phonon_percent_of_heat_carrying_phonons_scattering": 37, "tunnelling_percent_of_conductivity": 3}, "measured": ["Measured on AgInTe2 (chalcopyrite, I-42d): thermal conductivity 0.8 W/(m K) (polycrystal, total thermal conductivity).", "Measured on AgInTe2 (chalcopyrite, I-42d): thermal conductivity 0.015 W/(cm K).", "Measured on AgInTe2 (I-42d): thermal conductivity 1.57 W/(m K) (polycrystal, 295 K, less the electrons' part, laser flash)."], "ground_state": {"method": "r²SCAN+rVV10", "program": "dft", "energy_above_hull_meV_per_atom": 10, "magnetic_order": "none"}, "notes_on_the_results": {"notes": ["The conductivity would be 70% higher without four-phonon scattering, and 2% lower in the relaxation-time approximation.", "Our own correction for the longest sound waves, which phono3py's mesh samples poorly, gives 9% of the conductivity.", "Tunnelling isn't calculated again for the mean values without four-phonon scattering, with one isotope of each element and in grains, but is held at 0.06 W/(m K).", "By the fitted force constants, the lowest optical mode at Γ is 26 cm⁻¹, moving the atoms mostly perpendicular to c, with 41% of its kinetic energy on Te, 33% on Ag and 27% on In; and the lowest mode of the waves that double the cell, at M, is 14 cm⁻¹, with 63% of its kinetic energy on Ag and 37% on Te. Under 40 cm⁻¹ the fit can be off by tens of cm⁻¹, and can hide a weak instability.", "At 300 K its phonons are strongly damped. Heat then also shifts their frequencies, which is left out, and can change the value by a third or more.", "A separate calculation of its harmonic spectrum, by frozen waves, found no imaginary mode at its own wavevectors.", "The remaining notes are on the crystal's structure and ground state.", "The crystal lies 10 meV per atom above another structure of this formula, a measured one (COD 1509412) in space group I-42d."]}, "run_times": {"this_property": ["Drawing of randomly displaced supercells: 1 s on 4 vCPUs (AMD EPYC).", "r²SCAN+rVV10 single point, 132 runs: from 8 s (16 atoms, 3×3×3 k-mesh) to 59 s (32 atoms, 48 k-points) on 16 vCPUs (AMD EPYC), summing to 45 min.", "phono3py and FourPhonon, phonon Boltzmann transport with three-phonon scattering and randomly sampled four-phonon processes, after a fit of force constants to given forces (4 atoms, 3,757 three-phonon q-points): 2.5 min on 16 vCPUs (AMD EPYC).", "Together these used 13 vCPU-hours."]}}